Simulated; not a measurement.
{"formula": "CsLiHgBr4", "space_group": "P2_1/m", "property": "relaxed structure and formation energy", "method": {"name": "r²SCAN+rVV10", "program": "dft"}, "notes": ["The values with spin–orbit coupling rest on a further run, with no atom moved. All the others leave it out.", "The hull is built from a list of measured and predicted phases of these elements, in the same method. Most of those were relaxed by a learned potential and then loosely by DFT, which in a few left the potential's cell as it was.", "A label such as Br1 counts that element's sites, in the structure's order.", "The formation energy is relative to bcc Cs, bcc Li, solid Hg and solid Br₂.", "Our list of phases has no other structure of this formula, so none was compared.", "The gap of a halide in r²SCAN+rVV10 is typically 25 to 35% too narrow, by our tests."], "structure": {"cell": {"a": 6.493, "b": 7.488, "c": 9.525, "beta": 104.73}, "sites": [["Cs", "2e", 0.2415, 0.25, 0.0729], ["Li", "2e", 0.3432, 0.25, 0.6878], ["Hg", "2e", 0.8254, 0.25, 0.6168], ["Br", "2e", 0.4503, 0.25, 0.4537], ["Br", "2e", 0.673, 0.25, 0.8866], ["Br", "4f", 0.1043, -0.0074, 0.7132]], "relaxed_in": "r²SCAN+rVV10", "before_relaxation": {"source": "a calculated one from the Alexandria database", "space_group": "P2_1/m", "cell": {"a": 6.719, "b": 7.981, "c": 9.969, "beta": 105.41}, "sites": [["Cs", "2e", 0.2433, 0.25, 0.0868], ["Li", "2e", 0.33, 0.25, 0.6935], ["Hg", "2e", 0.8194, 0.25, 0.6517], ["Br", "2e", 0.4609, 0.25, 0.4746], ["Br", "2e", 0.6585, 0.25, 0.8929], ["Br", "4f", 0.0977, 0.0044, 0.7251]]}}, "values": {"formation_energy_eV_per_atom": -1.313, "energy_above_hull_meV_per_atom": 30, "cohesive_energy_eV_per_atom": 2.61, "band_gap_eV": 2.59, "gap_is_direct": true, "least_direct_gap_eV": 2.59, "density_g_per_cm3": 4.89, "volume_Å3_per_atom": 31.99, "magnetic_order": "none", "formation_energy_with_spin_orbit_eV_per_atom": -1.311, "band_gap_with_spin_orbit_eV": 2.54, "least_direct_gap_with_spin_orbit_eV": 2.54, "dimensions_of_bonding": 3, "is_polar": false, "nearest_neighbours_Å": {"Li–Br": 2.47, "Hg–Br": 2.53, "Cs–Br": 3.53}, "neighbours": {"Cs": "9 Br at 3.53 to 3.85 Å [2 more Br at 4.59 Å]", "Li": "4 Br (1 at 2.47, 1 at 2.50 and 2 at 2.52 Å) [LiBr₄ tetrahedron, angles 100 to 114°]", "Hg": "4 Br (1 at 2.53, 2 at 2.64 and 1 at 2.98 Å) [HgBr₄, with angles of 93, 94 and 133°]", "Br1": "1 Li at 2.50 Å, 1 Hg at 2.53 Å and 1 Cs at 3.53 Å", "Br2": "1 Li at 2.47 Å, 1 Hg at 2.98 Å and 4 Cs (1 at 3.67, 1 at 3.68 and 2 at 3.79 Å)", "Br3": "1 Li at 2.52 Å, 1 Hg at 2.64 Å and 2 Cs at 3.83 and 3.85 Å"}, "shortest_distances_of_other_pairs_Å": {"Li–Hg": 3.26, "Cs–Li": 3.89}, "lowest_mixture_of_other_formulas": [{"formula": "CsHgBr3", "space_group": "C2/c", "share_of_atoms": 0.714, "formation_energy_eV_per_atom": -1.186, "structure_is_from": "the Materials Project"}, {"formula": "LiBr", "space_group": "Fm-3m", "share_of_atoms": 0.286, "formation_energy_eV_per_atom": -1.736, "structure_is_from": "the Materials Project"}], "energy_above_that_mixture_meV_per_atom": 30}, "notes_on_the_results": {"notes": ["DFT reaches this structure both by itself and after a learned potential has taken the relaxation's first steps. No distortion of lower symmetry was looked for, except any that an order of spins or orbitals brings, so the crystal may be unstable against one.", "Through its 4 Br, Li shares edges with 2 Hg. Through its 4 Br, Hg shares edges with 2 Li. That count leaves out Cs.", "No moments survive from a start with parallel spins.", "The band gap is direct, at Γ."], "on_the_method": {"known_error": "On compounds with a large volume per atom in our tests, it missed measured formation enthalpies by 0.06 eV per atom and volumes by 1.7% on average. Its competing phases and elements may have used any of our builds. Put on one zero, their energies agreed within 0.13 meV per atom in nine of ten, but about one magnetic run in fifty ended in another state."}}, "run_times": {"relaxation_and_ground_state": ["The learned potential PET-MAD, first guess at the structure, which DFT may not use (14 atoms): 18 s on 4 vCPUs (Intel Xeon).", "r²SCAN+rVV10 single point, 2 runs (14 atoms): 11 s (18 k-points) and 22 s (24 k-points, spin-polarised) on 4 vCPUs (Intel Xeon).", "r²SCAN+rVV10 single point, 2 runs (14 atoms): 9 s (24 k-points, spin-polarised) and 11 s (90 k-points) on 16 vCPUs (Intel Xeon).", "r²SCAN+rVV10 relaxation, 3 runs (14 atoms): from 6 s (18 k-points, 2 steps) to 12 s (24 k-points, 7 steps) on 16 vCPUs (Intel Xeon), summing to 29 s.", "r²SCAN+rVV10 single point with band energies (14 atoms, 24 k-points, bands at 80 k-points): 16 s on 16 vCPUs (Intel Xeon).", "r²SCAN+rVV10 single point with band energies (14 atoms, 24 k-points, bands at 5 k-points): 12 s on 4 vCPUs (Intel Xeon).", "r²SCAN+rVV10+SOC single point with band energies (14 atoms, 18 k-points, bands at 11 k-points): 26 s on 16 vCPUs (Intel Xeon).", "Together these used 28 vCPU-minutes."]}}